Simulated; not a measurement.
{"formula": "HfMoO4", "space_group": "I4_1/amd", "property": "orbital make-up of the electronic states", "method": {"name": "r²SCAN+U (U = 2.7 eV on Mo), with Löwdin's projections of the states", "program": "our DFT code", "known_error": "In our tests on eleven compounds of Cr to Ni, VASP's U, which acts on other orbitals than our DFT code's, gave the d states 1 to 9 points more of the valence edge, in one made the lowest empty state another band's, and moved the d states' centre up by up to 0.4 eV and the anion's p down by up to 0.6 in the five where those were compared, while another choice of orbitals often changes a share by 10 to 60% of itself."}, "notes": ["Our DFT code projects the states on free atoms' orbitals, made orthogonal by Löwdin's method, and our own script averages over energy, so counts and shares are approximate.", "A shell's centre is the mean energy of the middle 80% of its filled states, over all its element's atoms, and its marks are the means around their 10% and 90% points. Its count includes its share of the bonds, so a formally empty shell has one too.", "What a shell has below the lowest energy that is counted, as in the 2s bands of N, O and F, is left out, so its count can be short.", "Energies are from the valence-band top, and states are counted down to −12 eV. A shell may have gaps between its marks, so its centre is a mean and needn't be a level. Weight in a distant band can pull a mark far out, and the centre too.", "The U lowers the filled states of the shell that it acts on and raises the empty ones, so these figures depend on its size.", "The shares of the highest filled and the lowest empty state are means over any states that are degenerate with them. Those within 0.3 eV can differ, since a flatter band nearby can outweigh that state.", "The rest of the states lies in shells that aren't named, such as most elements' outer s, or in no orbital, as between the atoms. Most metals' empty p shells aren't projected on, so their neighbours' counts and shares take in part of that weight.", "These states are calculated without spin–orbit coupling, which would split Hf 5d.", "The remaining notes are on the crystal's structure and ground state.", "The gap in r²SCAN+U may be too narrow, but a U on Mo or W can also open a gap in a crystal that is really a metal.", "r²SCAN+U can choose the wrong magnetic order, or give one to a crystal that really has none."], "caution": "The crystal's structure or ground state is in some doubt; see the notes after the results.", "values": {"filled_shells": {"Hf 5d": {"electrons_per_atom": 1.6, "centre_eV": -4.44, "lower_mark_eV": -6.2, "upper_mark_eV": -1.8}, "Mo 4d": {"electrons_per_atom": 3.7, "centre_eV": -3.25, "lower_mark_eV": -6.1, "upper_mark_eV": -0.4}, "O 2p": {"electrons_per_atom": 4.9, "centre_eV": -3.42, "lower_mark_eV": -5.8, "upper_mark_eV": -1.3}}, "shares_within_0.3_eV_of_the_valence_band_top_percent": {"Mo 4d": 51, "O 2p": 44, "Hf 5d": 2, "the rest": 3}, "shares_within_0.3_eV_of_the_conduction_band_bottom_percent": {"Mo 4d": 57, "Hf 5d": 27, "O 2p": 6, "the rest": 10}, "shares_of_the_highest_filled_state_percent": {"O 2p": 49, "Mo 4d": 47, "Hf 5d": 1, "the rest": 4}, "shares_of_the_lowest_empty_state_percent": {"Mo 4d": 58, "Hf 5d": 30, "O 2p": 3, "the rest": 9}, "other_spins_edge_below_the_valence_band_top_eV": 0.42, "other_spins_edge_above_the_conduction_band_bottom_eV": 0.48, "top_and_bottom_have_opposite_spins": false}, "structure": {"origin_choice": 2, "cell": {"a": 5.002, "c": 10.005}, "sites": [["Hf", "4a", 0, 0.75, 0.125], ["Mo", "4b", 0, 0.25, 0.375], ["O", "16f", 0.2544, 0, 0]], "relaxed_in": "r²SCAN+U (U = 2.7 eV on Mo)", "starting_structure": "a calculated one from the Alexandria database"}, "ground_state": {"method": "r²SCAN+U", "program": "our DFT code", "energy_above_hull_meV_per_atom": 50, "magnetic_order": "ferromagnetic"}, "notes_on_the_results": {"notes": ["The remaining notes are on the crystal's structure and ground state.", "The gap depends on the magnetic order: on the k-points of the final runs in r²SCAN+U, an order with opposed spins at +1.9 meV per Mo has a gap about 0.4 eV wider than the given order's.", "The electrons with a U may settle in several states, and this is the lowest that a search found in this cell."]}, "run_times": {"this_property": ["Our DFT code, r²SCAN+U single point with density of states (12 atoms, 6×6×6 k-mesh, 13×13×13 k-mesh for the density of states, spin-polarised): 25 s on 16 vCPUs (AMD EPYC)."]}}